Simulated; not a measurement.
{"formula": "Ba5RhAu2", "space_group": "Pbam", "property": "relaxed structure and formation energy", "method": {"name": "r²SCAN", "program": "dft", "known_error": "On alloys and other crystals with few anions or none in our tests, it missed measured formation enthalpies by 0.05 eV per atom and volumes by 1.5% on average. Its competing phases and elements may have used any of our builds. Put on one zero, their energies agreed within 0.13 meV per atom in nine of ten, but about one magnetic run in fifty ended in another state."}, "notes": ["A learned potential took the relaxation's first steps, and DFT finished it. No distortion of lower symmetry was looked for, except any that an order of spins or orbitals brings, so the crystal may be unstable against one.", "The values with spin–orbit coupling rest on a further run, with no atom moved. All the others leave it out.", "The hull is built from a list of measured and predicted phases of these elements, in the same method. Most of those were relaxed by a learned potential and then loosely by DFT, which in a few left the potential's cell as it was.", "In our tests the cohesive energies of 22 transition metals missed by 0.4 eV per atom on average, and a compound carries its elements' errors in proportion.", "The states at the Fermi level are averaged over about 0.1 eV.", "A label such as Ba1 counts that element's sites, in the structure's order.", "The formation energy is relative to bcc Ba, fcc Rh and fcc Au.", "Our list of phases has no other structure of this formula, so none was compared."], "structure": {"cell": {"a": 9.233, "b": 13.681, "c": 4.722}, "sites": [["Ba", "2a", 0, 0, 0], ["Ba", "4g", 0.159, 0.3078, 0], ["Ba", "4h", 0.169, 0.5857, 0.5], ["Rh", "2c", 0, 0.5, 0], ["Au", "4h", 0.0465, 0.8278, 0.5]], "relaxed_in": "r²SCAN", "before_relaxation": {"source": "a guess, made by putting other elements into another crystal's structure, and relaxing or resizing it with learned potentials", "space_group": "Pbam", "cell": {"a": 9.03, "b": 13.586, "c": 4.752}, "sites": [["Ba", "2a", 0, 0, 0], ["Ba", "4g", 0.1639, 0.3056, 0], ["Ba", "4h", 0.1689, 0.5848, 0.5], ["Rh", "2c", 0, 0.5, 0], ["Au", "4h", 0.0444, 0.8277, 0.5]]}}, "values": {"formation_energy_eV_per_atom": -0.512, "energy_above_hull_meV_per_atom": 0, "cohesive_energy_eV_per_atom": 3.32, "band_gap_eV": 0.0, "states_at_fermi_level_per_eV_per_atom": 0.71, "unenhanced_sommerfeld_coefficient_mJ_per_K2_per_mol_of_atoms": 1.68, "density_g_per_cm3": 6.59, "volume_Å3_per_atom": 37.28, "magnetic_order": "none", "formation_energy_with_spin_orbit_eV_per_atom": -0.509, "band_gap_with_spin_orbit_eV": 0.0, "states_at_fermi_level_with_spin_orbit_per_eV_per_atom": 0.74, "dimensions_of_bonding": 3, "is_polar": false, "nearest_neighbours_Å": {"Ba–Rh": 3.01, "Ba–Au": 3.36}, "neighbours": {"Ba1": "4 Au at 3.36 Å and 6 Ba (4 at 4.04 and 2 at 4.10 Å)", "Ba2": "1 Rh at 3.01 Å, 4 Au (2 at 3.55 and 2 at 3.61 Å) and 5 Ba (1 at 4.10, 2 at 4.11 and 2 at 4.16 Å)", "Ba3": "2 Rh at 3.06 Å (101° apart), 2 Au at 3.50 and 3.68 Å and 7 Ba at 3.90 to 4.16 Å", "Rh": "6 Ba (2 at 3.01 and 4 at 3.06 Å) [octahedron, angles 79 to 101°]", "Au": "8 Ba at 3.36 to 3.68 Å"}, "lowest_mixture_of_other_formulas": [{"formula": "BaAu", "space_group": "Pnma", "share_of_atoms": 0.5, "formation_energy_eV_per_atom": -0.789, "structure_is_from": "the Materials Project"}, {"formula": "Ba3Rh", "space_group": "C2/m", "share_of_atoms": 0.5, "formation_energy_eV_per_atom": -0.224, "structure_is_by_analogy": true}], "energy_above_that_mixture_meV_per_atom": -6}, "notes_on_the_results": {"notes": ["The relaxed crystal is itself among the listed phases, one built by analogy with a form of La₅RhAu₂.", "No lower state came from starting with parallel spins. The first, coarse run had moments, which died in the relaxation."]}, "run_times": {"relaxation_and_ground_state": ["The learned potential PET-MAD, first guess at the structure, which DFT may not use (16 atoms): 15 s on 4 vCPUs (AMD EPYC).", "r²SCAN single point, 2 runs (16 atoms): 28 s (60 k-points, light settings) and 31 s (16 k-points, spin-polarised) on 4 vCPUs (AMD EPYC).", "r²SCAN single point, 2 runs (16 atoms, 60 k-points, spin-polarised, light settings): 13 to 15 s each on 16 vCPUs (AMD EPYC).", "r²SCAN relaxation, 3 runs (16 atoms): from 16 s (162 k-points, 2 steps) to 48 s (72 k-points, spin-polarised, 6 steps) on 16 vCPUs (AMD EPYC), summing to 1.8 min.", "r²SCAN single point with band energies (16 atoms, 72 k-points, bands at 100 k-points): 31 s on 16 vCPUs (AMD EPYC).", "r²SCAN single point with density of states (16 atoms, 54 k-points, 432-point k-mesh for the density of states): 20 s on 16 vCPUs (AMD EPYC).", "r²SCAN+SOC single point with density of states (16 atoms, 54 k-points, 432-point k-mesh for the density of states): 95 s on 16 vCPUs (AMD EPYC).", "Together these used 80 vCPU-minutes."]}}